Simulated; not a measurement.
{"formula": "Y6Al2Bi", "space_group": "Immm", "property": "orbital make-up of the electronic states", "method": {"name": "r²SCAN, with Löwdin's projections of the states", "program": "our DFT code", "known_error": "In our tests on 61 crystals, our DFT code and VASP agreed within 0.05 eV on a centre and 1 point on a share nine times in ten, but another choice of orbitals often changes a share by 10 to 60% of itself, and typically moves a centre by 0.1 eV, or by 0.3 for an early metal's d and 0.7 for a metal's p."}, "notes": ["Our DFT code projects the states on free atoms' orbitals, made orthogonal by Löwdin's method, and our own script averages over energy, so counts and shares are approximate.", "A shell's centre is the mean energy of the middle 80% of its filled states, over all its element's atoms, and its marks are the means around their 10% and 90% points. Its count includes its share of the bonds, so a formally empty shell has one too.", "Energies are from the Fermi level, and states are counted down to −17 eV. A shell may have gaps between its marks, so its centre is a mean and needn't be a level. Weight in a distant band can pull a mark far out, and the centre too.", "Densities of states are of both spins, and are converged to about 5%, except beside narrow peaks and in dips. Those at the Fermi level are averaged over about 0.1 eV, so beside a steep edge they take in its tail.", "The rest of the states lies in shells that aren't named, such as most elements' outer s, or in no orbital, as between the atoms. Most metals' empty p shells aren't projected on, so their neighbours' counts and shares take in part of that weight.", "The d shell of Y is wide enough to take in part of the neighbours' states, so its weight in the filled states and at the Fermi level can be too high.", "These states are calculated without spin–orbit coupling, which would split Bi 6p.", "The remaining notes are on the crystal's structure and ground state.", "r²SCAN can give a metal moments that are too large, or that the real one lacks, and can choose the wrong order."], "values": {"filled_shells": {"Y 4d": {"electrons_per_atom": 2.0, "centre_eV": -1.3, "lower_mark_eV": -4.0, "upper_mark_eV": -0.2}, "Al 3p": {"electrons_per_atom": 2.5, "centre_eV": -1.7, "lower_mark_eV": -4.2, "upper_mark_eV": -0.5}, "Bi 6s": {"electrons_per_atom": 1.6, "centre_eV": -11.38, "lower_mark_eV": -11.5, "upper_mark_eV": -10.0}, "Bi 6p": {"electrons_per_atom": 3.7, "centre_eV": -3.04, "lower_mark_eV": -4.2, "upper_mark_eV": -1.6}}, "states_at_the_fermi_level_per_eV_per_atom": 0.67, "mean_states_per_eV_per_atom_in_ranges_from_the_fermi_level": {"−1.5 to 0 eV": 0.89, "−0.3 to 0 eV": 0.75, "0 to 0.3 eV": 0.79, "0 to 1.5 eV": 0.96}, "shares_at_the_fermi_level_percent": {"Y 4d": 80, "Al 3p": 9, "Bi 6p": 2, "the rest": 9}, "states_at_the_fermi_level_per_eV_per_atom_of_its_element": {"Y 4d": 0.8, "Al 3p": 0.27, "Bi 6s": 0.011, "Bi 6p": 0.13}}, "structure": {"cell": {"a": 9.603, "b": 9.743, "c": 11.062}, "sites": [["Y", "8l", 0, 0.2002, 0.1777], ["Y", "8m", 0.3006, 0, 0.2405], ["Y", "8n", 0.3103, 0.2837, 0], ["Al", "4e", 0.1431, 0, 0], ["Al", "4i", 0, 0, 0.3819], ["Bi", "2b", 0, 0.5, 0.5], ["Bi", "2d", 0.5, 0, 0.5]], "relaxed_in": "r²SCAN", "starting_structure": "a calculated one from the Alexandria database"}, "ground_state": {"method": "r²SCAN", "program": "our DFT code", "energy_above_hull_meV_per_atom": 61, "magnetic_order": "antiferromagnetic"}, "notes_on_the_results": {"notes": ["Within 1.5 eV of the Fermi level the density of states, per eV and atom and averaged over about 0.1 eV, is highest (1.24) at −0.60 eV. Within 1.5 eV of the Fermi level it is lowest (0.60) at the lower end of that range."]}, "run_times": {"this_property": ["Our DFT code, r²SCAN single point with density of states (36 atoms, 4×4×4 k-mesh, 294-point k-mesh for the density of states, spin-polarised): 14 min on 16 vCPUs (Intel Xeon)."]}}